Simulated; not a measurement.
{"step": "cyclo[CH(SiCl2)CHCHCHCH]* → cyclo[CH(SiCl)CHCHCHCH]* + Cl*", "face": "TiSi(210)", "about": "Part of a network of reactions for the thermal atomic layer deposition of TiSi on itself. The slab was cut from the crystal at rev-vdW-DF2's lattice (a = 6.520, b = 3.632, c = 4.994 Å), and is 8.2 Å thick, with its lowest 56% of atoms held and Si outermost. In rev-vdW-DF2 it had the lowest surface energy of 38 endings of 9 low-index faces that aren't polar, each in its smallest cell, at chemical potentials midway between those of the film's equilibria with its two neighbouring solids. In rev-vdW-DF2's tests of this slab with Cl, CO and an adatom, a finer k-mesh than the energies' moved an energy of adsorption by up to 0.005 eV (0.3%), a wider cell (where the site was the same) by 0.006 eV (0.4%), and more held layers by 0.03 eV (1.6%), where the percentages are of those energies' mean size.", "method": "Plane-wave PAW DFT in our DFT code. rev-vdW-DF2 made the structures and vibrations, from starts that learned potentials proposed, and r²SCAN+rVV10, optB88-vdW and RPBE are single points on those structures. optB88-vdW is close kin to rev-vdW-DF2, so their agreement shows little, and RPBE has no dispersion, so it binds large fragments too weakly. A star marks what is adsorbed. Each fragment is alone in its cell on a clean face, where a film that grows is crowded and rough. Energies are electronic, with no zero-point energy unless they say so. The slab is Ti32Si32, with its lowest 36 atoms held, in a cell of 0.97 nm² by 25 Å, with a dipole correction. Its k-mesh is 2×2 shifted for structures and 3×3 shifted for energies, which are extrapolated from a Gaussian smearing of 0.2 eV. Each energy had a search for lower electronic states. rev-vdW-DF2's also tested for a magnet, and the other methods have spin only where it found one. Wavenumbers are with the slab held still, so by the reduced mass the stretch of a bond to one of its atoms is too low, by up to about half where that atom is much the lighter. Reactants and products are each at their lowest found, and apart, from runs that aren't among those timed here. Atoms count as bonded within 1.22 times the sum of their covalent radii plus 0.1 Å, and hollows of different stacking aren't told apart.", "search": "The learned potential PET-MAD began 18 scans and 40 guesses with the bonds half made, and refined the lowest, which it also tried at 24 other places. Another learned potential climbed from 32 copies of the lowest tops. DFT tried 4 of the lowest paths, and a lower one may exist. Moves between sites and conformers are taken to be faster than the step. One calculator jumped between all these structures, which is the likely cause of any warning on its trajectory's energy.", "known_errors": ["Against 15 barriers of small molecules on Ru, Rh, Ir and NiAl, derived from measurements (three are those of functionals that match molecular beams, one of them RPBE), the mean absolute error was 0.41 eV (46% of the mean size) in rev-vdW-DF2, 0.50 (55%) in r²SCAN+rVV10, 0.35 (39%) in optB88-vdW and 0.16 (18%) in RPBE. On average rev-vdW-DF2 put the 7 from the gas 0.56 eV (77%) too low, the 5 splittings on the surface 0.29 eV (31%) too low and the 3 recombinations 0.28 eV (22%) too high. In rev-vdW-DF2, 29 differences between them of over 0.2 eV (0.87 on average) were 58% off, and 86% had the right sign. So rev-vdW-DF2 missed our pass mark (0.2 eV and 25%, with differences under 50% off and 85% right in sign). RPBE met it. Trends between faces are barely tested. No measured case had a halogen, a precursor or a large ligand, or was on Mo or a silicide.", "A random 162 steps were searched again on PET-MAD alone, about three times as hard and from another seed. In rev-vdW-DF2 its top was over 0.1 eV lower (about 14% of a typical barrier) in 24, and that much higher in 11. Only 10 of the lower ones were converged saddles that lead to the products, and those were at most 0.5 eV lower.", "As a test of the program alone, VASP made r²SCAN+rVV10 single points on the same structures for 1099 steps of smaller fragments without spin. Its barriers differed from our DFT code's by a mean 0.004 eV (0.6% of their mean size), and by at most 0.03."], "outcome": "The top is a saddle that was converged on DFT's forces, with a negative curvature along its mode. DFT relaxations from its two sides gave the structures before and after it. Those could stop at 0.05 eV/Å, so either may be a shelf and no true minimum.", "top_above_the_reactants_eV": {"rev-vdW-DF2": 0.12, "r²SCAN+rVV10": 0.15, "optB88-vdW": 0.1, "RPBE": 0.09, "range": "0.06 eV, 52% of their mean size (0.05 eV without RPBE)"}, "reaction_energy_eV": {"rev-vdW-DF2": -0.09, "r²SCAN+rVV10": -0.11, "optB88-vdW": -0.1, "RPBE": -0.2, "range": "0.11 eV, 88% of their mean size (0.02 eV without RPBE)", "signs": "agree"}, "rates": {"about": "By transition-state theory, at kT/h over the highest in free energy of the top and the two sides, with no tunnelling, diffusion or count of equivalent paths. Where two fragments meet, a constant is per site, and is to be multiplied by both coverages. The adsorbate's atoms vibrate harmonically on a rigid slab, with imaginary modes and those under 50 cm⁻¹ raised to that, which understates the entropy of what is loosely bound.", "°C": [200, 300, 400], "forward": {"rev-vdW-DF2_zero_point_change_to_the_top_eV": -0.01, "rev-vdW-DF2_prefactor_over_the_top_at_300_°C_per_s": "7.4e+12", "log10_rate_constant_per_s": {"rev-vdW-DF2": [11.8, 12.0, 12.1], "r²SCAN+rVV10": [11.4, 11.6, 11.8], "optB88-vdW": [11.9, 12.1, 12.3], "RPBE": [12.1, 12.2, 12.3], "range": [0.7, 0.6, 0.5], "range_without_RPBE": [0.5, 0.5, 0.5]}}, "backward": {"rev-vdW-DF2_zero_point_change_to_the_top_eV": -0.02, "rev-vdW-DF2_prefactor_over_the_top_at_300_°C_per_s": "5.1e+12", "log10_rate_constant_per_s": {"rev-vdW-DF2": [10.7, 11.1, 11.3], "r²SCAN+rVV10": [10.1, 10.6, 10.9], "optB88-vdW": [10.7, 11.1, 11.3], "RPBE": [9.7, 10.3, 10.7], "range": [1.0, 0.8, 0.6], "range_without_RPBE": [0.6, 0.5, 0.4]}}}, "in_rev-vdW-DF2": {"apart": {"cyclo[CH(SiCl2)CHCHCHCH]*": "Cl to 1 Ti (×2); Si to 1 Ti", "Cl*": "Cl to 1 Ti", "cyclo[CH(SiCl)CHCHCHCH]*": "Cl to 1 Ti; Si to 1 Si and 2 Ti"}, "along_the_path": {"before": {"eV_against_the_top_on_the_structures_mesh": -0.12, "parting_Si2–Cl3_Å": 2.3, "bonded": "Cl to 1 Ti (×2); Si to 1 Ti"}, "top": {"eV_against_the_top_on_the_structures_mesh": 0.0, "parting_Si2–Cl3_Å": 3.01, "bonded": "Cl to 1 Ti (×2); Si to 1 Ti"}, "after": {"eV_against_the_top_on_the_structures_mesh": -0.05, "parting_Si2–Cl3_Å": 4.03, "bonded": "Cl to 1 Ti (×2); Si to 1 Si and 2 Ti"}}, "at_the_top": {"bonds_to_the_slab_Å": {"Cl1–Ti(s)": [2.66], "Si2–Ti(s)": [2.38], "Cl3–Ti(s)": [2.35]}, "own_bonds_Å": {"Cl1–Si2": 2.22, "Si2–C4": 1.97, "C4–C6": 1.47, "C6–C8": 1.39, "C8–C10": 1.45, "C4–C12": 1.49, "C10–C12": 1.37}, "bader_charge_e": -0.93, "bader_charges_e": {"Cl1": -0.73, "Si2": 1.04, "Cl3": -0.64, "C4": -0.56, "C6": -0.06, "C8": -0.15, "C10": -0.04, "C12": -0.08}, "work_function_eV": {"clean": 4.59, "with_it": 4.47}, "d_band_centre_of_the_bonded_atoms_when_clean_eV": 1.03, "largest_move_of_a_slab_atom_Å": 0.29, "wavenumbers_cm-1": "61i 49 55 69 89 100 115 129 145 156 210 226 255 362 425 566 670 705 745 806 807 844 879 891 943 973 1018 1057 1090 1205 1267 1361 1399 1489 3023 3067 3110 3133 3138", "structure_Å": "Cl1 0.00 0.00 2.28; Si2 2.00 -0.52 1.47; Cl3 1.66 -3.41 2.20; C4 3.12 -0.40 3.08; H5 2.52 -0.83 3.89; C6 4.40 -1.05 2.75; H7 4.56 -2.13 2.79; C8 5.34 -0.08 2.48; H9 6.41 -0.26 2.32; C10 4.73 1.22 2.67; H11 5.25 2.18 2.53; C12 3.43 1.06 3.07; H13 2.72 1.84 3.31; Ti(s) -0.44 0.73 -0.24; Ti(s) 2.41 -0.53 -0.88; Ti(s) 1.79 -3.66 -0.13"}}, "run_times": ["a search for a fragment's poses with the learned potential PET-MAD (77 atoms): 592 s on 16 vCPUs (AMD EPYC).", "a search for a step's saddles with the learned potential PET-MAD (77 atoms): 293 s on 16 vCPUs (AMD EPYC).", "rev-vdW-DF2 search for a saddle and its ends in our DFT code, with the learned potential PET-MAD choosing the steps, 2 runs (77 atoms): 240 to 699 s each on 16 vCPUs (AMD EPYC, Intel Xeon).", "rev-vdW-DF2 relaxation of a slab in our DFT code (64 atoms): 52 s on 16 vCPUs (Intel Xeon).", "rev-vdW-DF2 single point on a slab in our DFT code, with a search for lower electronic states, 3 runs (64 to 77 atoms): 60 to 364 s each on 16 vCPUs (AMD EPYC, Intel Xeon).", "r²SCAN+rVV10 single point on a slab in our DFT code, with a search for lower electronic states, 2 runs (64 to 77 atoms): 102 to 346 s each on 16 vCPUs (AMD EPYC, Intel Xeon).", "optB88-vdW single point on a slab in our DFT code, with a search for lower electronic states, 2 runs (64 to 77 atoms): 42 to 72 s each on 16 vCPUs (AMD EPYC, Intel Xeon).", "RPBE single point on a slab in our DFT code, with a search for lower electronic states, 2 runs (64 to 77 atoms): 32 to 35 s each on 16 vCPUs (Intel Xeon).", "searches for saddles and their ends with a learned potential, and not DFT (77 atoms): 20 s on one shared H100.", "rev-vdW-DF2 force constants of an adsorbate by finite differences in our DFT code, 3 runs (77 atoms): 351 to 505 s each on 16 vCPUs (AMD EPYC, Intel Xeon)."]}